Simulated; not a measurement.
{"formula": "Na7Al(CO3)2(HCO3)2F4", "space_group": "P-1", "property": "infrared spectrum", "method": {"name": "r²SCAN, from the harmonic vibrations at Γ and the Born charges", "program": "dft", "known_error": "In our tests of r²SCAN on 200 measured infrared and Raman lines of 41 crystals, half of the frequencies were within 1.6% and nine in ten within 7%, soft ones worst, but no intensity was compared with a measurement."}, "notes": ["By symmetry, the optical modes are 39Ag, seen in Raman spectra alone; and 48Au, seen in infrared spectra alone.", "Only a few kinds of bond are examined in naming a mode's motion, so it may also stretch others.", "The lines are at their harmonic, transverse frequencies. Stability away from Γ wasn't calculated. Intensities are areas, averaged over directions and for a mole of the formula as it's written. A relative one has the largest as 100, and is null where symmetry forbids the line. Only the main shares of the kinetic energy are given.", "The remaining notes are on the crystal's structure and ground state.", "The gap in r²SCAN is typically 20 to 30% too narrow, by our tests."], "caution": "Some of these results are doubtful; see the notes after them.", "structure": {"cell": {"a": 6.418, "b": 6.602, "c": 8.791, "alpha": 80.32, "beta": 82.55, "gamma": 61.93}, "sites": [["Na", "1a", 0, 0, 0], ["Na", "1c", 0, 0.5, 0], ["Na", "1d", 0.5, 0, 0], ["Na", "2i", 0.3414, 0.3849, 0.6418], ["Na", "2i", 0.3417, 0.8813, 0.6439], ["Al", "1e", 0.5, 0.5, 0], ["H", "2i", -0.0026, 0.7636, 0.5075], ["C", "2i", 0.1754, 0.1126, 0.2998], ["C", "2i", 0.1845, 0.6119, 0.2851], ["O", "2i", 0.0291, 0.7662, 0.6184], ["O", "2i", 0.0273, 0.2591, 0.6615], ["O", "2i", 0.16, 0.132, 0.1568], ["O", "2i", 0.2164, 0.6082, 0.1354], ["O", "2i", 0.3534, 0.4946, 0.3733], ["O", "2i", 0.3596, 0.9929, 0.3732], ["F", "2i", 0.3596, 0.3921, 0.8916], ["F", "2i", 0.3661, 0.7864, 0.8935]], "relaxed_in": "r²SCAN", "starting_structure": "a measured one from the Crystallography Open Database"}, "values": {"infrared_active_lines": 48, "strongest_line_cm-1": 2653, "its_intensity_km_per_mol": 5434, "total_intensity_km_per_mol": 19575, "highest_polar_longitudinal_frequency_cm-1": 2727, "lines": [{"frequency_cm-1": 63, "symmetry": "Au", "relative_intensity": 0, "raman_active": false, "kinetic_energy": "Na 40%, O 39%"}, {"frequency_cm-1": 96, "symmetry": "Ag", "relative_intensity": null, "raman_active": true, "kinetic_energy": "Na 53%, O 39%"}, {"frequency_cm-1": 107, "symmetry": "Au", "relative_intensity": 0, "raman_active": false, "kinetic_energy": "Na 44%, O 41%"}, {"frequency_cm-1": 113, "symmetry": "Au", "relative_intensity": 0, "raman_active": false, "kinetic_energy": "Na 61%, O 26%"}, {"frequency_cm-1": 121, "symmetry": "Au", "relative_intensity": 0, "raman_active": false, "kinetic_energy": "Na 50%, O 35%"}, {"frequency_cm-1": 126, "symmetry": "Ag", "relative_intensity": null, "raman_active": true, "kinetic_energy": "O 44%, Na 31%"}, {"frequency_cm-1": 127, "symmetry": "Au", "relative_intensity": 0, "raman_active": false, "kinetic_energy": "O 61%, Na 25%"}, {"frequency_cm-1": 132, "symmetry": "Ag", "relative_intensity": null, "raman_active": true, "kinetic_energy": "O 38%, Na 35%, F 19%"}, {"frequency_cm-1": 137, "symmetry": "Ag", "relative_intensity": null, "raman_active": true, "kinetic_energy": "O 50%, Na 33%"}, {"frequency_cm-1": 140, "symmetry": "Au", "relative_intensity": 0, "raman_active": false, "kinetic_energy": "Na 75%"}, {"frequency_cm-1": 145, "symmetry": "Au", "relative_intensity": 0, "raman_active": false, "kinetic_energy": "O 42%, Na 37%"}, {"frequency_cm-1": 147, "symmetry": "Ag", "relative_intensity": null, "raman_active": true, "kinetic_energy": "O 66%, Na 19%"}, {"frequency_cm-1": 149, "symmetry": "Ag", "relative_intensity": null, "raman_active": true, "kinetic_energy": "O 68%, F 18%"}, {"frequency_cm-1": 151, "symmetry": "Au", "relative_intensity": 0, "raman_active": false, "kinetic_energy": "Na 69%, O 23%"}, {"frequency_cm-1": 164, "symmetry": "Au", "relative_intensity": 0, "raman_active": false, "kinetic_energy": "O 38%, Na 38%"}, {"frequency_cm-1": 167, "symmetry": "Ag", "relative_intensity": null, "raman_active": true, "kinetic_energy": "O 56%, F 33%"}, {"frequency_cm-1": 174, "symmetry": "Au", "relative_intensity": 1, "raman_active": false, "kinetic_energy": "Na 56%, O 26%"}, {"frequency_cm-1": 178, "symmetry": "Ag", "relative_intensity": null, "raman_active": true, "kinetic_energy": "O 62%, Na 20%"}, {"frequency_cm-1": 179, "symmetry": "Au", "relative_intensity": 1, "raman_active": false, "kinetic_energy": "Na 61%, O 24%"}, {"frequency_cm-1": 181, "symmetry": "Ag", "relative_intensity": null, "raman_active": true, "kinetic_energy": "O 54%, Na 33%"}, {"frequency_cm-1": 185, "symmetry": "Au", "relative_intensity": 3, "raman_active": false, "kinetic_energy": "Na 53%, O 38%"}, {"frequency_cm-1": 188, "symmetry": "Ag", "relative_intensity": null, "raman_active": true, "kinetic_energy": "O 64%, F 18%"}, {"frequency_cm-1": 194, "symmetry": "Au", "relative_intensity": 1, "raman_active": false, "kinetic_energy": "Na 51%, O 40%"}, {"frequency_cm-1": 196, "symmetry": "Ag", "relative_intensity": null, "raman_active": true, "kinetic_energy": "Na 56%, O 37%"}, {"frequency_cm-1": 207, "symmetry": "Ag", "relative_intensity": null, "raman_active": true, "kinetic_energy": "O 46%, Na 31%, F 16%"}, {"frequency_cm-1": 210, "symmetry": "Au", "relative_intensity": 2, "raman_active": false, "kinetic_energy": "Na 66%, O 23%"}, {"frequency_cm-1": 214, "symmetry": "Ag", "relative_intensity": null, "raman_active": true, "kinetic_energy": "O 77%"}, {"frequency_cm-1": 218, "symmetry": "Au", "relative_intensity": 0, "raman_active": false, "kinetic_energy": "O 51%, Na 43%"}, {"frequency_cm-1": 223, "symmetry": "Au", "relative_intensity": 0, "raman_active": false, "kinetic_energy": "Na 49%, O 30%"}, {"frequency_cm-1": 223, "symmetry": "Ag", "relative_intensity": null, "raman_active": true, "kinetic_energy": "O 65%, Na 30%"}, {"frequency_cm-1": 230, "symmetry": "Au", "relative_intensity": 1, "raman_active": false, "kinetic_energy": "Na 57%, O 28%"}, {"frequency_cm-1": 238, "symmetry": "Au", "relative_intensity": 3, "raman_active": false, "kinetic_energy": "Na 65%, O 21%"}, {"frequency_cm-1": 240, "symmetry": "Au", "relative_intensity": 4, "raman_active": false, "kinetic_energy": "O 51%, Na 42%"}, {"frequency_cm-1": 241, "symmetry": "Ag", "relative_intensity": null, "raman_active": true, "kinetic_energy": "Na 59%, O 28%"}, {"frequency_cm-1": 252, "symmetry": "Au", "relative_intensity": 2, "raman_active": false, "kinetic_energy": "O 46%, Na 26%, F 26%"}, {"frequency_cm-1": 254, "symmetry": "Ag", "relative_intensity": null, "raman_active": true, "kinetic_energy": "O 46%, Na 38%"}, {"frequency_cm-1": 255, "symmetry": "Au", "relative_intensity": 2, "raman_active": false, "kinetic_energy": "Na 53%, O 34%"}, {"frequency_cm-1": 257, "symmetry": "Ag", "relative_intensity": null, "raman_active": true, "kinetic_energy": "Na 46%, O 46%"}, {"frequency_cm-1": 263, "symmetry": "Au", "relative_intensity": 0, "raman_active": false, "kinetic_energy": "Na 57%, O 24%, F 17%"}, {"frequency_cm-1": 269, "symmetry": "Ag", "relative_intensity": null, "raman_active": true, "kinetic_energy": "Na 48%, O 45%"}, {"frequency_cm-1": 271, "symmetry": "Au", "relative_intensity": 4, "raman_active": false, "kinetic_energy": "Na 50%, O 34%"}, {"frequency_cm-1": 277, "symmetry": "Au", "relative_intensity": 7, "raman_active": false, "kinetic_energy": "Na 61%, O 28%"}, {"frequency_cm-1": 294, "symmetry": "Ag", "relative_intensity": null, "raman_active": true, "kinetic_energy": "O 72%"}, {"frequency_cm-1": 296, "symmetry": "Au", "relative_intensity": 0, "raman_active": false, "kinetic_energy": "O 44%, Na 36%, F 15%"}, {"frequency_cm-1": 311, "symmetry": "Au", "relative_intensity": 0, "raman_active": false, "kinetic_energy": "Na 54%, O 24%, F 19%"}, {"frequency_cm-1": 313, "symmetry": "Ag", "relative_intensity": null, "raman_active": true, "kinetic_energy": "F 71%, O 20%"}, {"frequency_cm-1": 333, "symmetry": "Au", "relative_intensity": 0, "raman_active": false, "kinetic_energy": "F 45%, Na 40%"}, {"frequency_cm-1": 344, "symmetry": "Au", "relative_intensity": 2, "raman_active": false, "kinetic_energy": "F 45%, O 21%, Al 20%"}, {"frequency_cm-1": 348, "symmetry": "Ag", "relative_intensity": null, "raman_active": true, "kinetic_energy": "F 91%"}, {"frequency_cm-1": 353, "symmetry": "Ag", "relative_intensity": null, "raman_active": true, "kinetic_energy": "F 60%, O 37%"}, {"frequency_cm-1": 368, "symmetry": "Au", "relative_intensity": 0, "raman_active": false, "kinetic_energy": "F 51%, O 21%, Na 21%"}, {"frequency_cm-1": 404, "symmetry": "Ag", "relative_intensity": null, "raman_active": true, "kinetic_energy": "F 96%", "motion": "stretches Al–F"}, {"frequency_cm-1": 417, "symmetry": "Au", "relative_intensity": 21, "raman_active": false, "kinetic_energy": "Al 71%, F 20%", "motion": "stretches Al–O"}, {"frequency_cm-1": 420, "symmetry": "Au", "relative_intensity": 0, "raman_active": false, "kinetic_energy": "F 61%, Al 16%"}, {"frequency_cm-1": 500, "symmetry": "Ag", "relative_intensity": null, "raman_active": true, "kinetic_energy": "F 93%", "motion": "stretches Al–F"}, {"frequency_cm-1": 593, "symmetry": "Au", "relative_intensity": 7, "raman_active": false, "kinetic_energy": "Al 59%, F 37%", "motion": "stretches Al–F"}, {"frequency_cm-1": 603, "symmetry": "Au", "relative_intensity": 7, "raman_active": false, "kinetic_energy": "Al 61%, F 37%", "motion": "stretches Al–F"}, {"frequency_cm-1": 666, "symmetry": "Au", "relative_intensity": 1, "raman_active": false, "kinetic_energy": "O 85%", "motion": "bends HCO₃ groups"}, {"frequency_cm-1": 667, "symmetry": "Ag", "relative_intensity": null, "raman_active": true, "kinetic_energy": "O 85%", "motion": "bends HCO₃ groups"}, {"frequency_cm-1": 680, "symmetry": "Ag", "relative_intensity": null, "raman_active": true, "kinetic_energy": "O 91%", "motion": "bends HCO₃ groups"}, {"frequency_cm-1": 684, "symmetry": "Au", "relative_intensity": 1, "raman_active": false, "kinetic_energy": "O 91%", "motion": "bends HCO₃ groups"}, {"frequency_cm-1": 706, "symmetry": "Ag", "relative_intensity": null, "raman_active": true, "kinetic_energy": "O 92%", "motion": "bends CO₃ groups"}, {"frequency_cm-1": 709, "symmetry": "Au", "relative_intensity": 0, "raman_active": false, "kinetic_energy": "O 90%", "motion": "bends CO₃ groups"}, {"frequency_cm-1": 735, "symmetry": "Ag", "relative_intensity": null, "raman_active": true, "kinetic_energy": "O 91%", "motion": "bends CO₃ groups"}, {"frequency_cm-1": 739, "symmetry": "Au", "relative_intensity": 0, "raman_active": false, "kinetic_energy": "O 89%", "motion": "bends CO₃ groups"}, {"frequency_cm-1": 828, "symmetry": "Au", "relative_intensity": 4, "raman_active": false, "kinetic_energy": "C 79%, O 21%", "motion": "bends HCO₃ groups"}, {"frequency_cm-1": 829, "symmetry": "Ag", "relative_intensity": null, "raman_active": true, "kinetic_energy": "C 79%, O 21%", "motion": "bends HCO₃ groups"}, {"frequency_cm-1": 858, "symmetry": "Ag", "relative_intensity": null, "raman_active": true, "kinetic_energy": "C 79%, O 21%", "motion": "bends CO₃ groups"}, {"frequency_cm-1": 860, "symmetry": "Au", "relative_intensity": 0, "raman_active": false, "kinetic_energy": "C 78%, O 21%", "motion": "bends CO₃ groups"}, {"frequency_cm-1": 1027, "symmetry": "Au", "relative_intensity": 3, "raman_active": false, "kinetic_energy": "O 75%", "motion": "stretches C–O"}, {"frequency_cm-1": 1032, "symmetry": "Ag", "relative_intensity": null, "raman_active": true, "kinetic_energy": "O 86%", "motion": "stretches C–O"}, {"frequency_cm-1": 1065, "symmetry": "Au", "relative_intensity": 5, "raman_active": false, "kinetic_energy": "H 84%", "motion": "bends HCO₃ groups"}, {"frequency_cm-1": 1087, "symmetry": "Ag", "relative_intensity": null, "raman_active": true, "kinetic_energy": "O 94%", "motion": "stretches C–O symmetrically"}, {"frequency_cm-1": 1088, "symmetry": "Au", "relative_intensity": 2, "raman_active": false, "kinetic_energy": "O 98%", "motion": "stretches C–O symmetrically"}, {"frequency_cm-1": 1105, "symmetry": "Ag", "relative_intensity": null, "raman_active": true, "kinetic_energy": "H 90%", "motion": "bends HCO₃ groups"}, {"frequency_cm-1": 1326, "symmetry": "Ag", "relative_intensity": null, "raman_active": true, "kinetic_energy": "C 58%, O 37%", "motion": "stretches C–O"}, {"frequency_cm-1": 1340, "symmetry": "Au", "relative_intensity": 92, "raman_active": false, "kinetic_energy": "C 61%, O 35%", "motion": "stretches C–O"}, {"frequency_cm-1": 1389, "symmetry": "Au", "relative_intensity": 11, "raman_active": false, "kinetic_energy": "C 66%, O 32%", "motion": "stretches C–O"}, {"frequency_cm-1": 1428, "symmetry": "Ag", "relative_intensity": null, "raman_active": true, "kinetic_energy": "C 59%, O 30%", "motion": "stretches C–O"}, {"frequency_cm-1": 1472, "symmetry": "Au", "relative_intensity": 19, "raman_active": false, "kinetic_energy": "H 57%, C 26%, O 17%", "motion": "bends HCO₃ groups"}, {"frequency_cm-1": 1477, "symmetry": "Ag", "relative_intensity": null, "raman_active": true, "kinetic_energy": "C 41%, H 38%, O 21%", "motion": "stretches C–O antisymmetrically"}, {"frequency_cm-1": 1519, "symmetry": "Au", "relative_intensity": 13, "raman_active": false, "kinetic_energy": "C 64%, O 27%", "motion": "stretches C–O antisymmetrically"}, {"frequency_cm-1": 1550, "symmetry": "Ag", "relative_intensity": null, "raman_active": true, "kinetic_energy": "C 52%, H 26%, O 22%", "motion": "stretches C–O antisymmetrically"}, {"frequency_cm-1": 1683, "symmetry": "Au", "relative_intensity": 34, "raman_active": false, "kinetic_energy": "C 58%, H 23%, O 19%", "motion": "stretches C–O antisymmetrically"}, {"frequency_cm-1": 1708, "symmetry": "Ag", "relative_intensity": null, "raman_active": true, "kinetic_energy": "C 64%, O 23%", "motion": "stretches C–O antisymmetrically"}, {"frequency_cm-1": 2601, "symmetry": "Ag", "relative_intensity": null, "raman_active": true, "kinetic_energy": "H 91%", "motion": "stretches O–H"}, {"frequency_cm-1": 2653, "symmetry": "Au", "relative_intensity": 100, "raman_active": false, "kinetic_energy": "H 91%", "motion": "stretches O–H"}]}, "ground_state": {"method": "r²SCAN", "program": "dft", "energy_above_hull_meV_per_atom": 0, "magnetic_order": "none"}, "notes_on_the_results": {"notes": ["The second strongest line, at 1340 cm⁻¹, is 92% as strong as the strongest, so a small error could make them change places.", "The Born charges, as means over directions and each element's atoms, are 1.09 for Na, 2.93 for Al, 0.77 for H, 2.00 for C, −1.33 for O and −1.04 for F. A line's dipole needn't follow from the mean Born charges, since their principal values run from 2.50 to 3.62 for Al, from 0.17 to 1.80 for H, from 0.39 to 3.11 for C and from −2.59 to −0.58 for O.", "A proton lies in a short hydrogen bond, which harmonic vibrations describe poorly."]}, "run_times": {"this_property": ["r²SCAN DFPT Γ-point phonons, permittivity and Born charges with their ground state (30 atoms, 32 k-points, further k-points of its own for the field's response): 2.4 min on 16 vCPUs (Intel Xeon)."]}}